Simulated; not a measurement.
{"formula": "FePt3", "space_group": "C2/m", "property": "electric field gradients and quadrupole couplings", "method": {"name": "r²SCAN", "program": "dft", "known_error": "These runs use the DFT code's usual PAW data, as the ground state did."}, "notes": ["The gradients are for atoms at rest. Vzz is the tensor's principal value of largest size. A site's number counts its element's sites in the structure's order.", "Spin–orbit coupling is left out, which can move the gradients at and beside Pt. In our tests it moved some heavy elements' by next to nothing, and Bi's in Bi₂Se₃ by over half.", "The gradients are those of the magnetic state, whose order, uneven filling of the orbitals or slight distortion can give a site a gradient or an asymmetry that the structure's symmetry forbids. Where it makes a site's atoms differ, the largest is given.", "The remaining notes are on the crystal's structure and ground state.", "r²SCAN puts the magnetic metals Cr, Fe and Co too low in energy beside many of their compounds, so one that has been made can seem unstable, most of all where that element is among its competing phases.", "r²SCAN can give a metal moments that are too large, or that the real one lacks, and can choose the wrong order."], "caution": "Some of these results are doubtful; see the notes after them.", "structure": {"cell": {"a": 9.185, "b": 2.749, "c": 4.747, "beta": 101.19}, "sites": [["Fe", "2a", 0, 0, 0], ["Pt", "2d", 0, 0.5, 0.5], ["Pt", "4i", 0.2572, 0, 0.7563]], "relaxed_in": "r²SCAN", "starting_structure": "a calculated one from the Alexandria database"}, "values": {"sites": {"Fe": {"Vzz_1e21_V_per_m2": 3.73, "asymmetry": 0.66}, "Pt1": {"Vzz_1e21_V_per_m2": 11.3, "asymmetry": 0.18, "Vzz_axis": "at 32° to its shortest bond (to Fe)"}, "Pt2": {"Vzz_1e21_V_per_m2": 1.45, "asymmetry": 0.39, "Vzz_axis": "at 35° to its shortest bond (to Fe)"}}}, "ground_state": {"method": "r²SCAN", "program": "dft", "energy_above_hull_meV_per_atom": 88, "magnetic_order": "antiferromagnetic", "kind_of_order_is_decided_in_this_method": false}, "notes_on_the_results": {"notes": ["At Pt2, a coarser mesh of k-points changes the gradient by 5%.", "By Löwdin's projections in the DFT code, Pt1's d orbitals hold 9.07 electrons, and dxy + dx²−y² − (dxz + dyz)/2 − dz² is −0.02, with z along the axis of Vzz; Pt2's d orbitals hold 8.99 electrons, and dxy + dx²−y² − (dxz + dyz)/2 − dz² is −0.03, with z along the axis of Vzz. These counts move charge from anions to cations, so they compare only between sites with like neighbours, and to about 0.03 electron. A positive imbalance makes Vzz more positive, but uneven p orbitals, which aren't counted, often outweigh it.", "The gradient at Pt1 and Pt2 is what is left of large parts that cancel.", "At Fe, a coarser mesh of k-points may change the gradient by up to a quarter, or by 0.04 × 10²¹ V/m² where it is small.", "We haven't compared a gradient at Pt1 and Pt2 with measurement, so the known error doesn't cover it.", "The remaining notes are on the crystal's structure and ground state.", "The crystal lies 88 meV per atom above another structure of this formula, a measured one (COD 9013737) in space group Pm-3m.", "The magnetic order is undecided, since the lowest states are too close to rank with confidence."]}, "run_times": {"this_property": ["r²SCAN single point with electric field gradients (8 atoms, 3,600 k-points, spin-polarised): 1.9 min on 16 vCPUs (Intel Xeon).", "r²SCAN single point with electric field gradients on a coarser k-mesh as a check (8 atoms, 1,800 k-points, spin-polarised): 56 s on 16 vCPUs (Intel Xeon).", "r²SCAN single point (8 atoms, 1,728 k-points, spin-polarised): 49 s on 16 vCPUs (AMD EPYC).", "Together these used 59 vCPU-minutes."]}}